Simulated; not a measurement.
{"series": "the reactions of one bond (at Si188–N274, one of the stack's own Si–N bonds) in a stack of Si₃N₄ on the polar faces of Al₀.₂₅Ga₀.₇₅N, by the reagent", "what_changes": "the reagent", "about": "These values are gathered from the members' own records, and the series may have further members that aren't given here. A pair of members is compared in the methods that have both. The methods disagree on it if two put it in opposite orders, each by more than any stated margin, and it's otherwise too close to tell if one is within that margin. Signs are counted likewise. A percentage is null where the mean size is within the margin. Agreement between methods doesn't show that they're right.", "quantities": [{"quantity": "the barrier from the start, in eV", "methods_and_checks": ["Plane-wave PAW DFT, with waves that fade out about a cutoff of 510 eV and end at 561, the one k-point (¼, ¼, ¼) and 0.01 eV of Gaussian smearing. A learned potential proposed each route, and r²SCAN and HSE06 each relaxed its ends and its elastic band, unless a member's note says otherwise. The other hybrids are single points on HSE06's path, and the other functionals on r²SCAN's. Each member has its own lowest route, so the partner atoms can differ, as well as what the series changes. A route has a start and an end. Each is this route's own local minimum, with the reactants or the products side by side, and their lowest form can lie well under it. Against 10 measured activation energies of H₂'s reaction with dangling bonds and of the H's loss, with zero-point terms, HSE06 was 0.35 eV off on average (16% of their size). That missed our marks, but beat predicting no change between like cases. The others' mean misses were: HISS 0.36 eV (17%), r²SCAN 0.39 eV (18%). At the Si and Ge of a channel, its barriers counted from H₂ in the gas were on average 0.33 eV too low (21%), and its energies to free an H atom 0.48 eV too high (18%). Some of the measured barriers count from H₂ dissolved in the oxide, which could move that first error by 0.1 eV (6%) either way. Those are all in Si, SiGe, SiC or SiO₂, and no other material's, passivant's or step's energy was checked."], "members": [{"member": "HF", "note": "The step is Si–N + HF → Si–F + H–N. In HSE06 and r²SCAN the step between the relaxed ends differs from its name, as N9–Si221 also breaks and Si221–N274 also forms. In HSE06 and r²SCAN an atom over 5 Å away moves by over 0.4 Å between the ends, so the energies may include a change in the stack itself.", "HSE06": 3.08, "HISS": 3.08, "r²SCAN": 3.13, "r²SCAN+rVV10": 3.15, "RPBE": 3.32}, {"member": "H₂", "note": "The step is Si–N + H₂ → Si–H + H–N. In HSE06 and r²SCAN the step between the relaxed ends differs from its name, as Si221–N274 also forms.", "HSE06": 2.32, "HISS": 2.33, "r²SCAN": 2.36, "r²SCAN+rVV10": 2.39, "RPBE": 2.51}, {"member": "H₂O", "note": "The step is Si–N + H₂O → Si–OH + H–N. In HSE06 and r²SCAN the step between the relaxed ends differs from its name, as N9–Si221 also breaks, Si192–O293 also forms and Si221–N274 also forms. In HSE06 and r²SCAN the program warned that an end may lie above its minimum, which would make the barrier from it too low. In HSE06 and r²SCAN an atom over 5 Å away moves by over 0.4 Å between the ends, so the energies may include a change in the stack itself. In HSE06 the path passes a well of at least 1.31 eV, so it is more than one step, and only one of its tops was climbed. In HSE06 the path dips at least 1.31 eV under its end on that side of the top, so the barrier from that dip is higher. In r²SCAN the path passes a well of at least 1.21 eV, so it is more than one step, and only one of its tops was climbed. In r²SCAN the path dips at least 1.21 eV under its end on that side of the top, so the barrier from that dip is higher.", "HSE06": 1.85, "HISS": 1.9, "r²SCAN": 1.93, "r²SCAN+rVV10": 1.93, "RPBE": 2.0}], "agreement": {"margin": 0.05, "all methods": {"on_each_member's_sign": {"agree": 3, "disagree": 0}, "on_each_pair's_order": {"agree": 3, "disagree": 0}}, "HISS against HSE06": {"on_each_member's_sign": {"agree": 3, "disagree": 0}, "on_each_pair's_order": {"agree": 3, "disagree": 0}, "mean_difference": 0.02, "mean_absolute_difference_as_percent_of_the_mean_size": 0.8, "mean_absolute_difference_in_changes_between_members_as_percent_of_their_mean_size": 4.1}, "r²SCAN against HSE06": {"on_each_member's_sign": {"agree": 3, "disagree": 0}, "on_each_pair's_order": {"agree": 3, "disagree": 0}, "mean_difference": 0.0567, "mean_absolute_difference_as_percent_of_the_mean_size": 2.3, "mean_absolute_difference_in_changes_between_members_as_percent_of_their_mean_size": 3.3}, "r²SCAN+rVV10 against HSE06": {"on_each_member's_sign": {"agree": 3, "disagree": 0}, "on_each_pair's_order": {"agree": 3, "disagree": 0}, "mean_difference": 0.0733, "mean_absolute_difference_as_percent_of_the_mean_size": 3.0, "mean_absolute_difference_in_changes_between_members_as_percent_of_their_mean_size": 0.8}, "RPBE against HSE06": {"on_each_member's_sign": {"agree": 3, "disagree": 0}, "on_each_pair's_order": {"agree": 3, "disagree": 0}, "mean_difference": 0.193, "mean_absolute_difference_as_percent_of_the_mean_size": 8.0, "mean_absolute_difference_in_changes_between_members_as_percent_of_their_mean_size": 7.3}}}, {"quantity": "the reverse barrier, in eV", "methods_and_checks": ["Plane-wave PAW DFT, with waves that fade out about a cutoff of 510 eV and end at 561, the one k-point (¼, ¼, ¼) and 0.01 eV of Gaussian smearing. A learned potential proposed each route, and r²SCAN and HSE06 each relaxed its ends and its elastic band, unless a member's note says otherwise. The other hybrids are single points on HSE06's path, and the other functionals on r²SCAN's. Each member has its own lowest route, so the partner atoms can differ, as well as what the series changes. A route has a start and an end. Each is this route's own local minimum, with the reactants or the products side by side, and their lowest form can lie well under it. Against 10 measured activation energies of H₂'s reaction with dangling bonds and of the H's loss, with zero-point terms, HSE06 was 0.35 eV off on average (16% of their size). That missed our marks, but beat predicting no change between like cases. The others' mean misses were: HISS 0.36 eV (17%), r²SCAN 0.39 eV (18%). At the Si and Ge of a channel, its barriers counted from H₂ in the gas were on average 0.33 eV too low (21%), and its energies to free an H atom 0.48 eV too high (18%). Some of the measured barriers count from H₂ dissolved in the oxide, which could move that first error by 0.1 eV (6%) either way. Those are all in Si, SiGe, SiC or SiO₂, and no other material's, passivant's or step's energy was checked."], "members": [{"member": "HF", "note": "The step is Si–N + HF → Si–F + H–N. In HSE06 and r²SCAN the step between the relaxed ends differs from its name, as N9–Si221 also breaks and Si221–N274 also forms. In HSE06 and r²SCAN an atom over 5 Å away moves by over 0.4 Å between the ends, so the energies may include a change in the stack itself.", "HSE06": 3.5, "HISS": 3.86, "r²SCAN": 3.48, "r²SCAN+rVV10": 3.44, "RPBE": 2.96}, {"member": "H₂", "note": "The step is Si–N + H₂ → Si–H + H–N. In HSE06 and r²SCAN the step between the relaxed ends differs from its name, as Si221–N274 also forms.", "HSE06": 2.31, "HISS": 2.44, "r²SCAN": 2.18, "r²SCAN+rVV10": 2.16, "RPBE": 2.07}, {"member": "H₂O", "note": "The step is Si–N + H₂O → Si–OH + H–N. In HSE06 and r²SCAN the step between the relaxed ends differs from its name, as N9–Si221 also breaks, Si192–O293 also forms and Si221–N274 also forms. In HSE06 and r²SCAN the program warned that an end may lie above its minimum, which would make the barrier from it too low. In HSE06 and r²SCAN an atom over 5 Å away moves by over 0.4 Å between the ends, so the energies may include a change in the stack itself. In HSE06 the path passes a well of at least 1.31 eV, so it is more than one step, and only one of its tops was climbed. In HSE06 the path dips at least 1.31 eV under its end on that side of the top, so the barrier from that dip is higher. In r²SCAN the path passes a well of at least 1.21 eV, so it is more than one step, and only one of its tops was climbed. In r²SCAN the path dips at least 1.21 eV under its end on that side of the top, so the barrier from that dip is higher.", "HSE06": 2.05, "HISS": 2.36, "r²SCAN": 2.01, "r²SCAN+rVV10": 1.97, "RPBE": 1.56}], "agreement": {"margin": 0.05, "all methods": {"on_each_member's_sign": {"agree": 3, "disagree": 0}, "on_each_pair's_order": {"agree": 3, "disagree": 0}}, "HISS against HSE06": {"on_each_member's_sign": {"agree": 3, "disagree": 0}, "on_each_pair's_order": {"agree": 3, "disagree": 0}, "mean_difference": 0.267, "mean_absolute_difference_as_percent_of_the_mean_size": 10.2, "mean_absolute_difference_in_changes_between_members_as_percent_of_their_mean_size": 15.9}, "r²SCAN against HSE06": {"on_each_member's_sign": {"agree": 3, "disagree": 0}, "on_each_pair's_order": {"agree": 3, "disagree": 0}, "mean_difference": -0.0633, "mean_absolute_difference_as_percent_of_the_mean_size": 2.4, "mean_absolute_difference_in_changes_between_members_as_percent_of_their_mean_size": 7.6}, "r²SCAN+rVV10 against HSE06": {"on_each_member's_sign": {"agree": 3, "disagree": 0}, "on_each_pair's_order": {"agree": 3, "disagree": 0}, "mean_difference": -0.0967, "mean_absolute_difference_as_percent_of_the_mean_size": 3.7, "mean_absolute_difference_in_changes_between_members_as_percent_of_their_mean_size": 6.2}, "RPBE against HSE06": {"on_each_member's_sign": {"agree": 3, "disagree": 0}, "on_each_pair's_order": {"agree": 3, "disagree": 0}, "mean_difference": -0.423, "mean_absolute_difference_as_percent_of_the_mean_size": 16.2, "mean_absolute_difference_in_changes_between_members_as_percent_of_their_mean_size": 20.7}}}, {"quantity": "the reaction energy, in eV", "methods_and_checks": ["Plane-wave PAW DFT, with waves that fade out about a cutoff of 510 eV and end at 561, the one k-point (¼, ¼, ¼) and 0.01 eV of Gaussian smearing. A learned potential proposed each route, and r²SCAN and HSE06 each relaxed its ends and its elastic band, unless a member's note says otherwise. The other hybrids are single points on HSE06's path, and the other functionals on r²SCAN's. Each member has its own lowest route, so the partner atoms can differ, as well as what the series changes. A route has a start and an end. Each is this route's own local minimum, with the reactants or the products side by side, and their lowest form can lie well under it. Against 10 measured activation energies of H₂'s reaction with dangling bonds and of the H's loss, with zero-point terms, HSE06 was 0.35 eV off on average (16% of their size). That missed our marks, but beat predicting no change between like cases. The others' mean misses were: HISS 0.36 eV (17%), r²SCAN 0.39 eV (18%). At the Si and Ge of a channel, its barriers counted from H₂ in the gas were on average 0.33 eV too low (21%), and its energies to free an H atom 0.48 eV too high (18%). Some of the measured barriers count from H₂ dissolved in the oxide, which could move that first error by 0.1 eV (6%) either way. Those are all in Si, SiGe, SiC or SiO₂, and no other material's, passivant's or step's energy was checked."], "members": [{"member": "HF", "note": "The step is Si–N + HF → Si–F + H–N. In HSE06 and r²SCAN the step between the relaxed ends differs from its name, as N9–Si221 also breaks and Si221–N274 also forms. In HSE06 and r²SCAN an atom over 5 Å away moves by over 0.4 Å between the ends, so the energies may include a change in the stack itself.", "HSE06": -0.42, "HISS": -0.78, "r²SCAN": -0.35, "r²SCAN+rVV10": -0.29, "RPBE": 0.37}, {"member": "H₂", "note": "The step is Si–N + H₂ → Si–H + H–N. In HSE06 and r²SCAN the step between the relaxed ends differs from its name, as Si221–N274 also forms.", "HSE06": 0.02, "HISS": -0.11, "r²SCAN": 0.18, "r²SCAN+rVV10": 0.23, "RPBE": 0.44}, {"member": "H₂O", "note": "The step is Si–N + H₂O → Si–OH + H–N. In HSE06 and r²SCAN the step between the relaxed ends differs from its name, as N9–Si221 also breaks, Si192–O293 also forms and Si221–N274 also forms. In HSE06 and r²SCAN the program warned that an end may lie above its minimum, which would make the barrier from it too low. In HSE06 and r²SCAN an atom over 5 Å away moves by over 0.4 Å between the ends, so the energies may include a change in the stack itself. In HSE06 the path passes a well of at least 1.31 eV, so it is more than one step, and only one of its tops was climbed. In HSE06 the path dips at least 1.31 eV under its end on that side of the top, so the barrier from that dip is higher. In r²SCAN the path passes a well of at least 1.21 eV, so it is more than one step, and only one of its tops was climbed. In r²SCAN the path dips at least 1.21 eV under its end on that side of the top, so the barrier from that dip is higher.", "HSE06": -0.2, "HISS": -0.46, "r²SCAN": -0.09, "r²SCAN+rVV10": -0.04, "RPBE": 0.44}], "agreement": {"margin": 0.05, "all methods": {"on_each_member's_sign": {"agree": 0, "disagree": 3}, "on_each_pair's_order": {"agree": 2, "disagree": 0, "too_close_to_tell": 1}}, "HISS against HSE06": {"on_each_member's_sign": {"agree": 2, "disagree": 0, "too_close_to_tell": 1}, "on_each_pair's_order": {"agree": 3, "disagree": 0}, "mean_difference": -0.25, "mean_absolute_difference_as_percent_of_the_mean_size": 117.2, "mean_absolute_difference_in_changes_between_members_as_percent_of_their_mean_size": 52.3}, "r²SCAN against HSE06": {"on_each_member's_sign": {"agree": 2, "disagree": 0, "too_close_to_tell": 1}, "on_each_pair's_order": {"agree": 3, "disagree": 0}, "mean_difference": 0.113, "mean_absolute_difference_as_percent_of_the_mean_size": 53.1, "mean_absolute_difference_in_changes_between_members_as_percent_of_their_mean_size": 20.5}, "r²SCAN+rVV10 against HSE06": {"on_each_member's_sign": {"agree": 1, "disagree": 0, "too_close_to_tell": 2}, "on_each_pair's_order": {"agree": 3, "disagree": 0}, "mean_difference": 0.167, "mean_absolute_difference_as_percent_of_the_mean_size": 78.1, "mean_absolute_difference_in_changes_between_members_as_percent_of_their_mean_size": 18.2}, "RPBE against HSE06": {"on_each_member's_sign": {"agree": 0, "disagree": 2, "too_close_to_tell": 1}, "on_each_pair's_order": {"agree": 2, "disagree": 0, "too_close_to_tell": 1}, "mean_difference": 0.617, "mean_absolute_difference_as_percent_of_the_mean_size": 289.1, "mean_absolute_difference_in_changes_between_members_as_percent_of_their_mean_size": 84.1}}}, {"quantity": "the top's height over the separated reactants, with the site neutral, any molecule in the gas and any carrier at the band edge of Al₀.₂₅Ga₀.₇₅N, in eV", "methods_and_checks": ["Plane-wave PAW DFT, with waves that fade out about a cutoff of 510 eV and end at 561, the one k-point (¼, ¼, ¼) and 0.01 eV of Gaussian smearing. A learned potential proposed each route, and r²SCAN and HSE06 each relaxed its ends and its elastic band, unless a member's note says otherwise. The other hybrids are single points on HSE06's path, and the other functionals on r²SCAN's. Each member has its own lowest route, so the partner atoms can differ, as well as what the series changes. A route has a start and an end. Each is this route's own local minimum, with the reactants or the products side by side, and their lowest form can lie well under it. Against 10 measured activation energies of H₂'s reaction with dangling bonds and of the H's loss, with zero-point terms, HSE06 was 0.35 eV off on average (16% of their size). That missed our marks, but beat predicting no change between like cases. The others' mean misses were: HISS 0.36 eV (17%), r²SCAN 0.39 eV (18%). At the Si and Ge of a channel, its barriers counted from H₂ in the gas were on average 0.33 eV too low (21%), and its energies to free an H atom 0.48 eV too high (18%). Some of the measured barriers count from H₂ dissolved in the oxide, which could move that first error by 0.1 eV (6%) either way. Those are all in Si, SiGe, SiC or SiO₂, and no other material's, passivant's or step's energy was checked."], "members": [{"member": "HF", "note": "The step is Si–N + HF → Si–F + H–N. In HSE06 and r²SCAN the step between the relaxed ends differs from its name, as N9–Si221 also breaks and Si221–N274 also forms. In HSE06 and r²SCAN an atom over 5 Å away moves by over 0.4 Å between the ends, so the energies may include a change in the stack itself.", "HSE06": 2.8, "HISS": 2.74, "r²SCAN": 2.63, "r²SCAN+rVV10": 2.45, "RPBE": 3.42}, {"member": "H₂", "note": "The step is Si–N + H₂ → Si–H + H–N. In HSE06 and r²SCAN the step between the relaxed ends differs from its name, as Si221–N274 also forms.", "HSE06": 2.54, "HISS": 2.48, "r²SCAN": 2.5, "r²SCAN+rVV10": 2.41, "RPBE": 3.02}, {"member": "H₂O", "note": "The step is Si–N + H₂O → Si–OH + H–N. In HSE06 and r²SCAN the step between the relaxed ends differs from its name, as N9–Si221 also breaks, Si192–O293 also forms and Si221–N274 also forms. In HSE06 and r²SCAN the program warned that an end may lie above its minimum, which would make the barrier from it too low. In HSE06 and r²SCAN an atom over 5 Å away moves by over 0.4 Å between the ends, so the energies may include a change in the stack itself. In HSE06 the path passes a well of at least 1.31 eV, so it is more than one step, and only one of its tops was climbed. In HSE06 the path dips at least 1.31 eV under its end on that side of the top, so the barrier from that dip is higher. In r²SCAN the path passes a well of at least 1.21 eV, so it is more than one step, and only one of its tops was climbed. In r²SCAN the path dips at least 1.21 eV under its end on that side of the top, so the barrier from that dip is higher.", "HSE06": 1.95, "HISS": 1.86, "r²SCAN": 1.79, "r²SCAN+rVV10": 1.54, "RPBE": 2.74}], "agreement": {"margin": 0.05, "all methods": {"on_each_member's_sign": {"agree": 3, "disagree": 0}, "on_each_pair's_order": {"agree": 2, "disagree": 0, "too_close_to_tell": 1}}, "HISS against HSE06": {"on_each_member's_sign": {"agree": 3, "disagree": 0}, "on_each_pair's_order": {"agree": 3, "disagree": 0}, "mean_difference": -0.07, "mean_absolute_difference_as_percent_of_the_mean_size": 2.9, "mean_absolute_difference_in_changes_between_members_as_percent_of_their_mean_size": 3.5}, "r²SCAN against HSE06": {"on_each_member's_sign": {"agree": 3, "disagree": 0}, "on_each_pair's_order": {"agree": 3, "disagree": 0}, "mean_difference": -0.123, "mean_absolute_difference_as_percent_of_the_mean_size": 5.1, "mean_absolute_difference_in_changes_between_members_as_percent_of_their_mean_size": 15.3}, "r²SCAN+rVV10 against HSE06": {"on_each_member's_sign": {"agree": 3, "disagree": 0}, "on_each_pair's_order": {"agree": 2, "disagree": 0, "too_close_to_tell": 1}, "mean_difference": -0.297, "mean_absolute_difference_as_percent_of_the_mean_size": 12.2, "mean_absolute_difference_in_changes_between_members_as_percent_of_their_mean_size": 32.9}, "RPBE against HSE06": {"on_each_member's_sign": {"agree": 3, "disagree": 0}, "on_each_pair's_order": {"agree": 3, "disagree": 0}, "mean_difference": 0.63, "mean_absolute_difference_as_percent_of_the_mean_size": 25.9, "mean_absolute_difference_in_changes_between_members_as_percent_of_their_mean_size": 36.5}}}]}